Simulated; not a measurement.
{"formula": "Y2C3", "space_group": "I-43d", "property": "electric field gradients and quadrupole couplings", "method": {"name": "r²SCAN", "program": "dft", "known_error": "In our tests on 74 crystals, 83 quadrupole couplings of various elements lay typically 10% from the measured ones, and within 25% four times in five, though small ones can be far off."}, "notes": ["The gradients are for atoms at rest. Vzz is the tensor's principal value of largest size."], "caution": "Some of these results are doubtful; see the notes after them.", "values": {"sites": {"Y": {"Vzz_1e21_V_per_m2": -6.11, "asymmetry": 0.0}, "C": {"Vzz_1e21_V_per_m2": -4.15, "asymmetry": 0.44, "Vzz_axis": "along ⟨100⟩ (towards a neighbouring C)"}}}, "structure": {"cell": {"a": 8.243}, "sites": [["Y", "16c", 0.0501, 0.0501, 0.0501], ["C", "24d", 0.2944, 0, 0.25]], "relaxed_in": "r²SCAN", "starting_structure": "a calculated one from the Materials Project"}, "ground_state": {"method": "r²SCAN", "program": "dft", "energy_above_hull_meV_per_atom": 70, "magnetic_order": "none"}, "notes_on_the_results": {"notes": ["By Löwdin's projections, C's p orbital along the axis of Vzz holds 1.20 electrons, and the two across it 1.00 each on average. These counts move charge from anions to cations, so they compare only between sites with like neighbours, and to about 0.03 electron. So small an imbalance says little about the gradient.", "At Y, a coarser mesh of k-points may change the gradient by up to a quarter, or by 0.04 × 10²¹ V/m² where it is small."]}, "run_times": {"this_property": ["r²SCAN single point with electric field gradients (20 atoms, 9×9×9 k-mesh): 8 s on 16 vCPUs (AMD EPYC).", "r²SCAN single point with electric field gradients (20 atoms, 7×7×7 k-mesh): 20 s on 4 vCPUs (Intel Xeon).", "r²SCAN single point (20 atoms, 7×7×7 k-mesh): 21 s on 4 vCPUs (AMD EPYC).", "Together these used 4.9 vCPU-minutes."]}}